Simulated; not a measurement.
{"formula": "Hf8Sb2As", "space_group": "C2/m", "property": "orbital make-up of the electronic states", "method": {"name": "r²SCAN, with Löwdin's projections of the states", "program": "our DFT code", "known_error": "In our tests on 61 crystals, our DFT code and VASP agreed within 0.05 eV on a centre and 1 point on a share nine times in ten, but another choice of orbitals often changes a share by 10 to 60% of itself, and typically moves a centre by 0.1 eV, or by 0.3 for an early metal's d and 0.7 for a metal's p."}, "notes": ["Our DFT code projects the states on free atoms' orbitals, made orthogonal by Löwdin's method, and our own script averages over energy, so counts and shares are approximate.", "A shell's centre is the mean energy of the middle 80% of its filled states, over all its element's atoms, and its marks are the means around their 10% and 90% points. Its count includes its share of the bonds, so a formally empty shell has one too.", "Energies are from the Fermi level, and states are counted down to −17 eV. A shell may have gaps between its marks, so its centre is a mean and needn't be a level. Weight in a distant band can pull a mark far out, and the centre too.", "Densities of states are of both spins, and are converged to about 5%, except beside narrow peaks and in dips. Those at the Fermi level are averaged over about 0.1 eV, so beside a steep edge they take in its tail.", "The rest of the states lies in shells that aren't named, such as most elements' outer s, or in no orbital, as between the atoms. Most metals' empty p shells aren't projected on, so their neighbours' counts and shares take in part of that weight.", "These states are calculated without spin–orbit coupling, which would split Hf 5d and Sb 5p."], "structure": {"cell": {"a": 16.542, "b": 3.751, "c": 7.784, "beta": 92.79}, "sites": [["Hf", "4i", 0.0882, 0, 0.5177], ["Hf", "4i", 0.164, 0, 0.0425], ["Hf", "4i", 0.2952, 0, 0.6435], ["Hf", "4i", 0.4794, 0, 0.7604], ["Sb", "4i", 0.3269, 0, 0.2452], ["As", "2a", 0, 0, 0]], "relaxed_in": "r²SCAN", "starting_structure": "a calculated one from the Alexandria database"}, "values": {"filled_shells": {"Hf 5d": {"electrons_per_atom": 3.1, "centre_eV": -1.76, "lower_mark_eV": -5.2, "upper_mark_eV": -0.4}, "Sb 5s": {"electrons_per_atom": 1.4, "centre_eV": -10.46, "lower_mark_eV": -11.2, "upper_mark_eV": -7.3}, "Sb 5p": {"electrons_per_atom": 3.6, "centre_eV": -3.79, "lower_mark_eV": -5.6, "upper_mark_eV": -1.6}, "As 4s": {"electrons_per_atom": 1.5, "centre_eV": -11.85, "lower_mark_eV": -12.5, "upper_mark_eV": -9.2}, "As 4p": {"electrons_per_atom": 3.8, "centre_eV": -3.88, "lower_mark_eV": -5.5, "upper_mark_eV": -1.9}}, "states_at_the_fermi_level_per_eV_per_atom": 0.63, "mean_states_per_eV_per_atom_in_ranges_from_the_fermi_level": {"−1.5 to 0 eV": 0.88, "−0.3 to 0 eV": 0.76, "0 to 0.3 eV": 0.48, "0 to 1.5 eV": 0.56}, "shares_at_the_fermi_level_percent": {"Hf 5d": 86, "Sb 5p": 3, "As 4p": 3, "the rest": 8}, "states_at_the_fermi_level_per_eV_per_atom_of_its_element": {"Hf 5d": 0.74, "Sb 5s": 0.017, "Sb 5p": 0.11, "As 4s": 0.005, "As 4p": 0.18}}, "ground_state": {"method": "r²SCAN", "program": "our DFT code", "energy_above_hull_meV_per_atom": 79, "magnetic_order": "none"}, "notes_on_the_results": {"notes": ["Within 1.5 eV of the Fermi level the density of states, per eV and atom and averaged over about 0.1 eV, is highest (1.18) at −0.80 eV. It stays above half of that from −1.93 to +0.03 eV, which reaches beyond those 1.5 eV. Within 1.5 eV of the Fermi level it is lowest (0.37) at +0.30 eV."]}, "run_times": {"this_property": ["Our DFT code, r²SCAN single point with density of states (11 atoms, 500 k-points, 2,916-point k-mesh for the density of states): 5.2 min on 16 vCPUs (Intel Xeon)."]}}